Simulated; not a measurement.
{"formula": "K3AuSn4", "space_group": "Pmmn", "property": "dielectric response", "method": {"name": "r²SCAN perturbation theory, at 0 K", "program": "dft", "known_error": "In our tests against measurements, in r²SCAN, electronic permittivities over 5, in transition metals' compounds, were typically 16% too high (12 crystals), and static ones under 20 in those compounds were 13% off (10, mostly measured at room temperature)."}, "notes": ["In our tests on crystals that have gaps under 1.5 eV and no Pb or Bi, the electronic permittivity was up to 40% off.", "The indices and the reflectance, at normal incidence, hold well below the gap and above the vibrations, and the polarisability is by Clausius and Mossotti's relation. A single permittivity is a mean over directions, and the single index and the reflectance follow from the mean electronic permittivity. The principal indices are listed lowest first, and the birefringence is their spread.", "Tensors have x along a and y in the plane of a and b, and a Born tensor is that of the atom at its site's listed position, with a row for each direction of the field. An element's sites are numbered in the structure's order.", "The listed frequencies are harmonic, at Γ and transverse, with each degenerate set given once. Stability away from Γ wasn't calculated.", "The values leave out spin–orbit coupling.", "The remaining notes are on the crystal's structure and ground state.", "In an intermetallic compound, boride, carbide or silicide of a transition metal, the gap in r²SCAN can be too wide as well as too narrow."], "caution": "Some of these results are doubtful; see the notes after them.", "structure": {"origin_choice": 2, "cell": {"a": 6.995, "b": 12.625, "c": 6.582}, "sites": [["K", "2a", 0.25, 0.25, 0.0616], ["K", "4e", 0.25, 0.005, 0.6698], ["Au", "2b", 0.25, 0.75, 0.8142], ["Sn", "4e", 0.25, 0.6268, 0.1665], ["Sn", "4f", 0.5257, 0.25, 0.5391]], "relaxed_in": "r²SCAN", "starting_structure": "a calculated one from the Materials Project"}, "values": {"static_permittivity": 16.0, "electronic_permittivity": 11.9, "ionic_permittivity": 4.1, "refractive_index": 3.45, "principal_refractive_indices": [2.554, 3.475, 4.132], "birefringence": 1.578, "reflectance_below_the_gap": 0.303, "electronic_polarisability_Å3_per_formula_unit": 54.4, "static_permittivity_tensor": [[16.5, 0, 0], [0, 11.7, 0], [0, 0, 19.8]], "electronic_permittivity_tensor": [[12.1, 0, 0], [0, 6.52, 0], [0, 0, 17.1]], "born_charges_e": [{"site": "K1", "mean": 1.42, "tensor": [[1.84, 0, 0], [0, 0.95, 0], [0, 0, 1.47]]}, {"site": "K2", "mean": 1.09, "tensor": [[0.98, 0, 0], [0, 1.44, 0.07], [0, 0.21, 0.84]]}, {"site": "Au", "mean": -0.08, "tensor": [[-0.86, 0, 0], [0, -0.67, 0], [0, 0, 1.3]]}, {"site": "Sn1", "mean": -0.73, "tensor": [[-0.37, 0, 0], [0, -0.99, 0.09], [0, -0.34, -0.84]]}, {"site": "Sn2", "mean": -1.02, "tensor": [[-1.1, 0, 0.54], [0, -0.59, 0], [-0.66, 0, -1.38]]}], "infrared_active_frequencies_cm-1": [42, 43, 58, 65, 76, 81, 87, 91, 95, 100, 100, 126, 133, 137, 140, 146, 150, 182], "permittivity_that_each_adds": [0.17, 1.26, 0.0, 0.18, 0.05, 0.25, 1.05, 0.02, 0.05, 0.61, 0.08, 0.31, 0.01, 0.0, 0.0, 0.02, 0.02, 0.01], "other_optical_frequencies_cm-1": [22, 25, 32, 34, 35, 43, 46, 56, 65, 82, 83, 84, 84, 88, 92, 99, 101, 106, 111, 116, 119, 124, 140, 143, 146, 151, 180], "highest_polar_longitudinal_frequency_cm-1": 182}, "ground_state": {"method": "r²SCAN", "program": "dft", "energy_above_hull_meV_per_atom": 0, "magnetic_order": "none"}, "notes_on_the_results": {"notes": ["The k-mesh may be coarse for the vibrations. It wasn't refined further, since a small error in their forces would change the static permittivity by under 4%.", "The least direct gap is only 0.75 eV in r²SCAN, whose gaps are usually too narrow, so the electronic permittivity and the figures that grow with it may be too large. In our tests r²SCAN's ε∞ was 7% above measurement in GaAs, but 29% in Cu₂O, whose band edge has d states.", "Of the 4.10 that the ions add to the mean permittivity, 1.26 comes from the vibration at 43 cm⁻¹ (kinetic energy 94% K), 1.05 from that at 87 cm⁻¹ (63% K and 35% Sn) and 0.61 from that at 100 cm⁻¹ (56% Sn, 29% K and 15% Au). The lowest vibration that adds 0.1 or more is at 42 cm⁻¹ (55% Au and 41% Sn), and adds 0.17. The polar vibrations' mean frequency, weighted by what each adds and taken over inverse squares, is 61 cm⁻¹.", "The lowest optical vibration's kinetic energy is 53% Sn and 40% Au, and the highest one's 97% Sn.", "The structure's symmetry forbids piezoelectricity."]}, "run_times": {"this_property": ["r²SCAN DFPT Γ-point phonons, permittivity and Born charges with their ground state (16 atoms, 64 k-points, 240-point k-mesh for the field's response in a reduced basis): 30 min on 16 vCPUs (AMD EPYC).", "r²SCAN DFPT permittivity and Born charges with their ground state (16 atoms, 280 k-points, further k-points of its own for the field's response): 9.1 min on 16 vCPUs (AMD EPYC).", "Together these used 10 vCPU-hours."]}}